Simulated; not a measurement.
{"formula": "Cr2SeS2", "space_group": "Immm", "property": "Bader charges", "method": {"name": "r²SCAN, with Bader's analysis of the density", "program": "our DFT code", "known_error": "In our tests on over 100 crystals, our DFT code's and VASP's mean charges of an element differed by 0.01 e in the median, and by about 0.3 e at most, in perchlorates, where our DFT code's match a calculation with all the electrons."}, "notes": ["A Bader charge is not an oxidation state: in a salt it's usually smaller, and in an alloy it also counts how the atoms share the space.", "Our own script averages the atoms' charges, and gives any maximum of the density on a bond between two like atoms of a non-metal or metalloid to those atoms.", "The remaining notes are on the crystal's structure and ground state.", "r²SCAN can choose the wrong magnetic order, or give one to a crystal that really has none."], "caution": "The crystal's structure or ground state is in some doubt; see the notes after the results.", "structure": {"cell": {"a": 3.529, "b": 4.752, "c": 11.324}, "sites": [["Cr", "4i", 0, 0, 0.1602], ["Se", "2b", 0, 0.5, 0.5], ["S", "4j", 0.5, 0, 0.3021]], "relaxed_in": "r²SCAN", "starting_structure": "a calculated one from the Alexandria database"}, "values": {"mean_charges_e": {"Cr": 1.37, "Se": -0.94, "S": -0.9}, "mean_basin_volumes_Å3": {"Cr": 10.0, "Se": 29.6, "S": 22.7}}, "ground_state": {"method": "r²SCAN", "program": "our DFT code", "energy_above_hull_meV_per_atom": 91, "magnetic_order": "antiferromagnetic"}, "notes_on_the_results": {"notes": ["The remaining notes are on the crystal's structure and ground state.", "Without a U, the gap in r²SCAN of a compound with moments on an open d shell can be several times too narrow."]}, "run_times": {"this_property": ["Our DFT code, r²SCAN single point with Bader charges (10 atoms, 576 k-points, spin-polarised): 44 s on 16 vCPUs (AMD EPYC)."]}}